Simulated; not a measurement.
{"material": "amorphous SiO₂/largely crystalline HfO₂ with an oxide layer of 50% Sm and 50% Ti", "family": "dipole layers between amorphous silica and largely crystalline hafnia", "design": {"dopant": "Ti", "codopant": "Sm", "share": 50}, "added_cations_1e14_per_cm2": {"Sm": 3.63, "Ti": 3.63}, "method": "Learned potentials made this structure. NEP89 quenched the two films, and PET-MAD relaxed them, and then, with every mass set to 25 u, melted the middle of the stack at 5000 K, held it at 3200 K for 4.5 ps, cooled it to 1400 K in 9 ps and then to 100 K, and relaxed it. r²SCAN in our DFT code at 500 eV (PAW, Γ point, dipole correction) then relaxed it for up to 12 steps, towards 0.12 eV/Å. Atoms tagged 0 stayed where the potentials put them, and those tagged 2 moved as one body. The undoped stacks' and crystalline oxides' values were calculated beforehand in our DFT code, with the same PAW files. A threshold shift is the vacuum step of a blank, which is the same stack with a layer of HfO₂, less this stack's. The learned potential is poor for open 4f shells, so it melted Y in place of Sm, and only the DFT relaxation tells the two apart. There Sm is trivalent, with its 4f electrons held in the core, so their levels are left out of the gap.", "check_against_measurements": "This method missed its check: for six elements, differences between mean shifts were 0.32 V off, where 0.25 was allowed and predicting no change gives 0.44. That supports a large change's direction, and not its size. The other quantities are unchecked. No measured shift was compared for Sm. Measured with Ti alone, in other stacks: about +0.25 V for 1 nm of its oxide (Maeng et al., Applied Physics Letters 96, 082905, 2010).", "limits": "There is no silicon channel, gate metal or fixed charge, and the layer was put at the interface by hand. The potentials have no explicit long-range electrostatics. PET-MAD's energies favour large dipoles more than r²SCAN's do, so it probably exaggerates differences between layers. The slab's free faces can set its gap. The melt's height is fixed by an assumed volume for each oxide, which the added thickness mostly repeats.", "note": "This is one small glass. Its step scatters from glass to glass by 0.6 to 1.2 V, depending on the layer, so only the mean of many is a prediction. A state's shares are as our DFT code divides it among the atoms, and another division would give other shares.", "caution": "Some of these results are doubtful; see the notes after them.", "zero_of_the_shifts": "The blank only adds HfO₂ to HfO₂, which should shift nothing, yet its vacuum step lies 0.26 ± 0.05 V from that of the stack with no layer, for an unknown cause. So the zero of these shifts is unsure by about that much, and those from the blank were mostly more negative than the measured ones. This layer's mean shift is negative from the blank and positive from the stack with no layer, so the calculation doesn't show which way it moves a threshold.", "threshold_shift_of_all_cells_V": {"mean": -0.202, "standard_error": 0.065, "cells": 126, "mean_from_the_stack_with_no_layer": 0.062}, "r2SCAN": {"vacuum_step_hafnia_less_silica_eV": -1.172, "slab_gap_eV": 3.535, "highest_filled_state_shares": {"O": 0.96, "Si": 0.0, "Hf": 0.04, "Ti": 0.0, "Sm": 0.0}, "lowest_empty_state_shares": {"O": 0.26, "Si": 0.0, "Hf": 0.05, "Ti": 0.68, "Sm": 0.01}, "threshold_shift_V": 0.165, "largest_force_left_eV_per_angstrom": 0.114, "dopants": {"Sm": {"effective_coordination_number": 5.81, "oxygen_bond_angstrom": 2.371, "share_of_its_oxygens_on_Si": 0.63, "share_of_its_oxygens_on_Hf": 0.53}, "Ti": {"effective_coordination_number": 4.34, "oxygen_bond_angstrom": 1.858, "share_of_its_oxygens_on_Si": 0.18, "share_of_its_oxygens_on_Hf": 0.71}}, "Si_O_Si_bridges": 40, "oxygens_on_one_Si": 16, "O_O_bonds": 0}, "structure_from_the_learned_potentials": {"cell_angstrom": [10.5, 10.5, 29.0], "elements": "O Si O Si O O O O O O Si O Si O O O O Si O Si O O O Si O O Si O O O O Si Si Si O O Si O Si O O O O O O O Si Si Si O Si O Si Si O Si O O O O Si O Si Si O O O O O O Si O O Hf O O Hf Hf Hf Hf O Hf O O Hf O Hf Hf Hf Hf O Hf O O O Hf O O Hf Hf O O O O O O O O O O O Hf Hf O O O O O Hf O Hf Hf O Hf Hf O O O Hf O O O O O O O Hf O O O O O O O Ti Sm Sm O O O O Sm Ti Ti O Sm O O O O Ti O O O O O", "tags": "0111001110100100101001000110011000001110001100011101000001111011111110112112122221121222211112211221122221221212112122212112111222211211111212111111111111111111111111", "positions_angstrom": [[3.092, 1.121, 7.614], [8.108, 8.177, 10.678], [5.433, 5.851, 9.656], [5.284, 0.947, 10.784], [2.183, 6.984, 5.823], [3.866, 6.94, 7.864], [1.811, 2.064, 9.796], [9.595, 8.162, 9.954], [2.242, 0.3, 11.692], [9.058, 6.115, 8.532], [2.798, 9.694, 10.615], [5.565, 9.463, 7.456], [1.804, 0.98, 8.58], [0.518, 6.177, 10.649], [3.583, 2.873, 5.8], [0.832, 9.074, 6.462], [10.126, 6.232, 13.753], [8.568, 6.41, 7.022], [1.983, 9.991, 9.25], [7.041, 9.083, 8.018], [3.903, 4.361, 8.097], [7.608, 6.645, 10.914], [1.005, 6.893, 8.135], [4.42, 4.039, 6.583], [9.868, 6.897, 6.133], [6.226, 1.673, 9.629], [8.897, 10.034, 15.662], [9.535, 0.22, 5.454], [8.294, 2.97, 8.083], [1.957, 2.952, 12.374], [4.398, 10.059, 10.429], [8.001, 0.454, 5.986], [0.483, 0.132, 6.188], [3.167, 1.306, 6.009], [6.786, 10.088, 5.248], [8.024, 4.979, 6.399], [5.733, 5.17, 13.644], [6.075, 4.932, 12.103], [10.238, 7.125, 15.068], [7.524, 7.674, 7.264], [7.779, 2.079, 5.808], [0.487, 0.898, 7.635], [7.102, 8.912, 9.612], [6.218, 0.514, 12.037], [7.997, 10.326, 7.516], [5.934, 3.531, 6.79], [3.774, 6.914, 6.219], [7.652, 2.569, 9.576], [2.498, 1.9, 11.299], [2.447, 8.159, 11.034], [7.532, 3.424, 6.732], [3.437, 9.221, 16.451], [3.947, 5.738, 8.97], [5.308, 9.598, 5.859], [4.627, 8.132, 5.508], [0.841, 7.464, 6.611], [4.285, 0.281, 5.442], [7.367, 4.08, 10.126], [8.66, 1.79, 10.543], [8.036, 8.985, 12.073], [9.889, 2.331, 14.91], [4.343, 5.45, 5.755], [10.31, 6.836, 9.302], [6.611, 5.381, 10.658], [9.347, 2.507, 13.36], [2.158, 6.015, 12.713], [4.126, 2.041, 11.175], [2.936, 5.722, 10.19], [1.055, 9.367, 17.628], [1.712, 0.873, 5.377], [2.04, 6.596, 11.2], [9.713, 6.24, 16.307], [3.631, 3.247, 21.745], [8.592, 10.319, 19.253], [1.964, 1.61, 20.114], [8.831, 8.494, 23.699], [3.406, 1.973, 18.576], [10.128, 3.243, 23.328], [2.217, 8.495, 22.227], [4.88, 3.243, 23.329], [6.352, 10.243, 21.937], [5.684, 0.542, 16.176], [4.72, 0.105, 14.349], [8.88, 6.742, 21.742], [1.212, 10.142, 19.51], [8.831, 1.496, 23.699], [10.128, 6.742, 23.327], [10.129, 10.242, 23.328], [7.465, 1.493, 22.224], [2.921, 5.054, 17.707], [9.522, 8.612, 15.111], [6.435, 3.002, 19.119], [1.404, 7.436, 15.378], [8.88, 10.242, 21.742], [3.582, 8.496, 23.703], [8.659, 5.285, 17.617], [7.309, 8.781, 20.115], [3.582, 5.0, 23.703], [2.216, 4.996, 22.228], [6.788, 6.886, 19.58], [1.588, 6.6, 18.179], [0.772, 4.993, 23.75], [3.582, 1.496, 23.702], [8.832, 4.995, 23.7], [1.103, 6.745, 21.938], [5.715, 9.91, 17.969], [8.882, 3.243, 21.741], [6.025, 8.492, 23.747], [1.821, 3.331, 18.186], [6.353, 3.243, 21.939], [4.244, 4.56, 13.926], [4.879, 10.242, 23.328], [3.305, 6.395, 14.421], [4.984, 7.865, 19.3], [6.024, 1.493, 23.75], [5.788, 2.29, 15.03], [1.102, 3.243, 21.94], [1.103, 10.245, 21.939], [7.466, 4.993, 22.224], [3.24, 10.339, 18.96], [2.215, 1.494, 22.228], [0.373, 6.959, 19.856], [5.96, 8.799, 15.734], [7.465, 8.494, 22.224], [4.955, 9.919, 19.818], [4.398, 3.834, 18.517], [5.036, 1.553, 19.694], [3.631, 10.244, 21.744], [4.879, 6.742, 23.328], [6.352, 6.743, 21.937], [3.631, 6.746, 21.743], [6.962, 4.902, 20.043], [7.552, 1.463, 20.029], [0.774, 8.494, 23.751], [8.97, 6.566, 19.089], [1.089, 5.018, 20.198], [0.43, 3.134, 19.697], [6.76, 6.941, 17.61], [10.026, 8.928, 19.728], [0.774, 1.492, 23.752], [6.881, 4.331, 17.458], [6.024, 4.992, 23.75], [1.916, 8.343, 20.193], [7.587, 10.441, 14.71], [3.114, 9.862, 14.697], [3.035, 2.691, 14.741], [5.998, 8.987, 13.539], [10.188, 1.065, 19.317], [5.348, 6.752, 13.878], [3.868, 6.795, 16.785], [3.855, 1.522, 16.688], [8.337, 0.758, 12.365], [2.08, 8.092, 17.017], [5.315, 8.061, 17.216], [2.682, 4.757, 15.829], [0.269, 4.321, 12.956], [8.541, 10.039, 17.25], [9.947, 0.751, 15.308], [0.759, 3.204, 14.852], [9.479, 3.814, 18.601], [6.985, 3.292, 15.894], [2.091, 0.737, 14.487], [6.67, 1.899, 17.387], [6.868, 4.714, 14.672], [3.435, 8.33, 13.717], [8.817, 3.098, 15.88]]}, "structure_after_r2SCAN": {"cell_angstrom": [10.5, 10.5, 29.0], "elements": "O Si O Si O O O O O O Si O Si O O O O Si O Si O O O Si O O Si O O O O Si Si Si O O Si O Si O O O O O O O Si Si Si O Si O Si Si O Si O O O O Si O Si Si O O O O O O Si O O Hf O O Hf Hf Hf Hf O Hf O O Hf O Hf Hf Hf Hf O Hf O O O Hf O O Hf Hf O O O O O O O O O O O Hf Hf O O O O O Hf O Hf Hf O Hf Hf O O O Hf O O O O O O O Hf O O O O O O O Ti Sm Sm O O O O Sm Ti Ti O Sm O O O O Ti O O O O O", "tags": "0111001110100100101001000110011000001110001100011101000001111011111110112112122221121222211112211221122221221212112122212112111222211211111212111111111111111111111111", "positions_angstrom": [[3.092, 1.121, 7.614], [8.085, 8.207, 10.679], [5.436, 5.863, 9.639], [5.268, 1.107, 10.725], [2.183, 6.984, 5.823], [3.866, 6.94, 7.864], [1.74, 2.108, 9.734], [9.574, 8.198, 9.931], [2.242, 0.409, 11.671], [9.058, 6.115, 8.532], [2.822, 9.77, 10.636], [5.565, 9.463, 7.456], [1.804, 0.98, 8.58], [0.513, 6.224, 10.617], [3.583, 2.873, 5.8], [0.832, 9.074, 6.462], [9.889, 6.719, 13.46], [8.568, 6.41, 7.022], [2.027, 10.021, 9.26], [7.041, 9.083, 8.018], [3.903, 4.361, 8.097], [7.63, 6.656, 10.896], [1.005, 6.893, 8.135], [4.42, 4.039, 6.583], [9.868, 6.897, 6.133], [6.199, 1.754, 9.532], [8.555, 10.43, 15.49], [9.535, 0.22, 5.454], [8.294, 2.97, 8.083], [1.869, 3.105, 12.234], [4.435, 10.128, 10.54], [8.001, 0.454, 5.986], [0.483, 0.132, 6.188], [3.167, 1.306, 6.009], [6.786, 10.088, 5.248], [8.024, 4.979, 6.399], [5.682, 5.483, 13.596], [6.028, 5.004, 12.103], [9.953, 7.594, 14.789], [7.524, 7.674, 7.264], [7.779, 2.079, 5.808], [0.487, 0.898, 7.635], [7.063, 8.898, 9.599], [6.222, 0.792, 11.976], [7.997, 10.326, 7.516], [5.934, 3.531, 6.79], [3.774, 6.914, 6.219], [7.647, 2.605, 9.557], [2.443, 2.019, 11.219], [2.463, 8.224, 10.975], [7.532, 3.424, 6.732], [3.115, 9.634, 16.239], [3.947, 5.738, 8.97], [5.308, 9.598, 5.859], [4.627, 8.132, 5.508], [0.841, 7.464, 6.611], [4.285, 0.281, 5.442], [7.374, 4.104, 10.152], [8.676, 1.808, 10.468], [7.954, 9.07, 12.02], [9.632, 2.717, 14.736], [4.343, 5.45, 5.755], [10.289, 6.875, 9.279], [6.602, 5.411, 10.661], [9.081, 2.951, 13.204], [2.071, 6.176, 12.679], [4.065, 2.168, 11.036], [2.934, 5.757, 10.19], [0.623, 9.896, 17.336], [1.712, 0.873, 5.377], [2.038, 6.678, 11.15], [9.438, 6.698, 16.026], [3.129, 3.796, 21.465], [8.166, 10.866, 19.045], [1.536, 2.132, 19.837], [8.329, 9.042, 23.419], [2.999, 2.454, 18.302], [9.626, 3.791, 23.048], [1.715, 9.044, 21.947], [4.378, 3.792, 23.049], [5.85, 10.792, 21.657], [5.392, 0.951, 15.916], [4.335, 0.59, 14.124], [8.378, 7.291, 21.462], [0.775, 10.685, 19.223], [8.329, 2.044, 23.419], [9.626, 7.291, 23.047], [9.627, 10.79, 23.048], [6.963, 2.042, 21.944], [2.512, 5.528, 17.442], [9.147, 9.032, 14.866], [5.995, 3.528, 18.876], [1.068, 8.011, 15.114], [8.378, 10.79, 21.462], [3.08, 9.044, 23.423], [8.21, 5.886, 17.283], [6.835, 9.344, 19.85], [3.08, 5.548, 23.423], [1.714, 5.545, 21.948], [6.428, 7.41, 19.327], [1.224, 7.128, 17.897], [0.27, 5.542, 23.47], [3.08, 2.045, 23.422], [8.33, 5.543, 23.42], [0.601, 7.294, 21.658], [5.319, 10.382, 17.724], [8.38, 3.792, 21.461], [5.523, 9.041, 23.467], [1.422, 3.815, 17.891], [5.851, 3.791, 21.659], [4.206, 4.91, 13.988], [4.377, 10.791, 23.048], [3.234, 6.728, 14.332], [4.583, 8.344, 19.004], [5.522, 2.041, 23.47], [5.622, 2.681, 14.782], [0.6, 3.792, 21.66], [0.601, 10.794, 21.659], [6.964, 5.542, 21.944], [2.81, 10.836, 18.678], [1.713, 2.043, 21.948], [-0.028, 7.483, 19.543], [5.587, 9.24, 15.519], [6.963, 9.042, 21.944], [4.528, 10.431, 19.551], [3.996, 4.318, 18.25], [4.605, 2.032, 19.436], [3.129, 10.793, 21.464], [4.377, 7.291, 23.048], [5.85, 7.291, 21.657], [3.129, 7.294, 21.463], [6.52, 5.444, 19.794], [7.109, 2.009, 19.795], [0.272, 9.042, 23.471], [8.559, 7.145, 18.786], [0.754, 5.561, 19.906], [0.016, 3.681, 19.378], [6.386, 7.366, 17.354], [9.599, 9.476, 19.488], [0.272, 2.041, 23.472], [6.532, 4.738, 17.258], [5.522, 5.54, 23.47], [1.476, 8.883, 19.904], [7.234, 10.841, 14.586], [2.795, 10.203, 14.438], [2.814, 3.017, 14.505], [5.713, 9.328, 13.266], [9.749, 1.628, 19.032], [5.247, 7.061, 13.631], [3.569, 7.184, 16.48], [3.566, 1.965, 16.464], [8.413, 0.883, 12.399], [1.671, 8.625, 16.768], [4.916, 8.521, 16.995], [2.307, 5.204, 15.571], [0.041, 4.716, 12.732], [8.193, 10.472, 17.058], [9.611, 1.097, 14.993], [0.521, 3.535, 14.682], [9.122, 4.499, 18.334], [6.775, 3.61, 15.758], [1.67, 0.986, 14.312], [6.326, 2.311, 17.203], [6.837, 5.179, 14.665], [3.303, 8.633, 13.538], [8.602, 3.388, 15.791]]}, "notes_on_the_results": {"known_limit": "Where our DFT code holds a lanthanide's 4f shell in the core, it uses pslibrary's PAW files with an added f projector. That projector was set by agreement with VASP, so a repeat in VASP isn't wholly independent. "}, "run_times": ["melt and quench of 2 cells with the learned potential PET-MAD, 64 runs (166 atoms): 2,433 to 7,972 s each on 4 vCPUs (AMD EPYC, Intel Xeon).", "r²SCAN relaxation in our DFT code, 128 runs (166 atoms): 126 to 1,040 s each on 16 vCPUs (AMD EPYC, Intel Xeon).", "HSE06 single point in our DFT code, 4 runs (166 atoms): 474 to 921 s each on 16 vCPUs (AMD EPYC)."]}